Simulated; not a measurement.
{"formula": "Na2Pb3HfSe6", "space_group": "C2/m", "property": "electric field gradients and quadrupole couplings", "method": {"name": "r²SCAN+rVV10", "program": "dft", "known_error": "In our tests on 74 crystals, 83 quadrupole couplings of various elements lay typically 10% from the measured ones, and within 25% four times in five, though small ones can be far off."}, "notes": ["The gradients are for atoms at rest. Vzz is the tensor's principal value of largest size. A coupling is the size of eQVzz/h, for the isotope's tabulated quadrupole moment Q (Stone, IAEA, INDC(NDS)-0833, 2021). A site's number counts its element's sites in the structure's order.", "Spin–orbit coupling is left out, which can move the gradients at and beside Pb and Hf. In our tests it moved some heavy elements' by next to nothing, and Bi's in Bi₂Se₃ by over half.", "We haven't compared a gradient at Pb1 and Pb2 with measurement, so the known error doesn't cover it.", "The remaining notes are on the crystal's structure and ground state.", "Without spin–orbit coupling, the gap in r²SCAN+rVV10 of a compound of Pb, Bi or Po can be far wider than the real one, as it is in PbTe and Bi₂Te₃.", "With spin–orbit coupling a gap in r²SCAN+rVV10 is usually too narrow, so it needn't be nearer the real one than the gap without."], "caution": "Some of these results are doubtful; see the notes after them.", "structure": {"cell": {"a": 7.32, "b": 12.585, "c": 7.244, "beta": 109.15}, "sites": [["Na", "4g", 0, 0.1671, 0], ["Pb", "2c", 0, 0, 0.5], ["Pb", "4h", 0, 0.3341, 0.5], ["Hf", "2b", 0, 0.5, 0], ["Se", "4i", 0.2737, 0, 0.2358], ["Se", "8j", 0.2271, 0.3486, 0.2215]], "relaxed_in": "r²SCAN+rVV10", "starting_structure": "a calculated one from the Alexandria database"}, "values": {"sites": {"Na": {"Vzz_1e21_V_per_m2": -0.22, "asymmetry": 0.98, "isotope": "23Na", "quadrupole_coupling_size_MHz": 0.564, "highest_NQR_line_MHz": 0.324}, "Pb1": {"Vzz_1e21_V_per_m2": 27.6, "asymmetry": 0.04}, "Pb2": {"Vzz_1e21_V_per_m2": -8.01, "asymmetry": 0.68}, "Hf": {"Vzz_1e21_V_per_m2": 9.55, "asymmetry": 0.02, "isotope": "177Hf", "quadrupole_coupling_size_MHz": 778, "highest_NQR_line_MHz": 167}, "Se1": {"Vzz_1e21_V_per_m2": 4.05, "asymmetry": 0.52}, "Se2": {"Vzz_1e21_V_per_m2": -2.79, "asymmetry": 0.98}}}, "ground_state": {"method": "r²SCAN+rVV10", "program": "dft", "energy_above_hull_meV_per_atom": 33, "magnetic_order": "none"}, "notes_on_the_results": {"notes": ["Where the asymmetry is near 1, Vzz's sign and axis say little."]}, "run_times": {"this_property": ["r²SCAN+rVV10 single point with electric field gradients (12 atoms, 5×5×5 k-mesh): 14 s on 16 vCPUs (Intel Xeon)."]}}